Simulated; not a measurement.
{"formula": "C18H15Cl3N2Zn", "space_group": "P-1", "property": "relaxed structure and formation energy", "method": {"name": "r²SCAN+rVV10", "program": "dft", "known_error": "On molecular and organic crystals with hydrogen in our tests, none with a Hubbard U, it put 14 formation energies 0.1 eV per atom below their measured enthalpies, and made volumes 5% too small, on average. Its competing phases and elements may have used any of our builds. Put on one zero, their energies agreed within 0.13 meV per atom in nine of ten, but about one magnetic run in fifty ended in another state."}, "notes": ["The hull is built from a list of measured and predicted phases of these elements, in the same method. Most of those were relaxed by a learned potential and then loosely by DFT, which in a few left the potential's cell as it was.", "The formation energy leaves out zero-point energy, which matters with so much hydrogen, and in our tests those of compounds rich in N–H bonds lay 0.06 to 0.19 eV per atom below their measured enthalpies.", "The cohesive energy is relative to free atoms, and not to free molecules.", "An organic compound can lie far above the hull and still keep, since its bonds change only over high barriers.", "The groups are judged by their atoms' distances, and leave out bonds to metals.", "A label such as N1 counts that element's sites, in the structure's order.", "The formation energy is relative to N₂ molecules, H₂ molecules, hcp Zn, graphite and Cl₂ molecules.", "Our list of phases has no other structure of this formula, so none was compared.", "In a crystal of molecules, the gap in r²SCAN+rVV10 was typically 35 to 45% narrower than by G₀W₀ in our tests."], "values": {"formation_energy_eV_per_atom": -0.176, "energy_above_hull_meV_per_atom": 162, "cohesive_energy_eV_per_atom": 5.02, "band_gap_eV": 2.51, "gap_is_direct": true, "least_direct_gap_eV": 2.51, "density_g_per_cm3": 1.73, "volume_Å3_per_atom": 10.58, "magnetic_order": "none", "covalent_groups_of_non_metals_per_formula_unit": {"C9H8N": 1, "C9H7N": 1}, "dimensions_of_bonding": 0, "is_polar": false, "nearest_neighbours_Å": {"N–H": 1.02, "H–C": 1.08, "N–C": 1.33, "C–C": 1.37, "N–Zn": 2.06, "Zn–Cl": 2.24}, "neighbours": {"N1": "1 H at 1.02 Å and 2 C at 1.33 and 1.37 Å (C–N–C 124°)", "N2": "2 C at 1.33 and 1.37 Å (119° apart) and 1 Zn at 2.06 Å", "H1": "1 N at 1.02 Å, facing 1 Cl at 2.51 Å (N–H···Cl 126°)", "H2, H3, H4, H5, H6, H7, H8, H9, H10, H11, H12, H13, H14 and H15": "1 C at 1.08 to 1.09 Å", "Zn": "1 N at 2.06 Å and 3 Cl (1 at 2.24, 1 at 2.25 and 1 at 2.27 Å) [ZnNCl₃ tetrahedron, angles 102 to 117°]", "C1 and C15": "3 C at 1.41 to 1.43 Å", "C2, C4, C5, C6, C7, C9, C10, C11, C13, C14, C16 and C17": "1 H at 1.08 to 1.09 Å and 2 C at 1.37 to 1.41 Å (C–C–C 118 to 121°)", "C3 and C12": "1 N at 1.37 Å and 2 C at 1.40 to 1.43 Å", "C8 and C18": "1 H at 1.08 to 1.09 Å, 1 N at 1.33 Å and 1 C at 1.39 to 1.40 Å (N–C–C 120 to 123°)", "Cl1, Cl2 and Cl3": "1 Zn at 2.24 to 2.27 Å"}, "lowest_mixture_of_other_formulas": [{"formula": "C", "share_of_atoms": 0.41}, {"formula": "CH4", "space_group": "I-43m", "share_of_atoms": 0.256, "formation_energy_eV_per_atom": -0.258, "structure_is_from": "the Materials Project"}, {"formula": "NH4Cl", "space_group": "P-43m", "share_of_atoms": 0.154, "formation_energy_eV_per_atom": -0.706, "structure_is_from": "the Materials Project"}, {"formula": "Zn(NH3)2Cl2", "space_group": "Ima2", "share_of_atoms": 0.141, "formation_energy_eV_per_atom": -0.771, "structure_is_by_analogy": true}, {"formula": "ZnCl2", "space_group": "P4_2/nmc", "share_of_atoms": 0.038, "formation_energy_eV_per_atom": -1.424, "structure_is_from": "the Materials Project"}], "energy_above_that_mixture_meV_per_atom": 162}, "structure": {"cell": {"a": 8.066, "b": 9.396, "c": 11.629, "alpha": 99.93, "beta": 94.79, "gamma": 106.2}, "sites": [["N", "2i", 0.0488, 0.2604, 0.0656], ["N", "2i", 0.3599, 0.4989, 0.2991], ["H", "2i", -0.0029, 0.3389, 0.0381], ["H", "2i", 0.0165, 0.1312, 0.7453], ["H", "2i", 0.0271, 0.1315, 0.5543], ["H", "2i", 0.045, 0.4762, 0.3535], ["H", "2i", 0.1098, 0.6976, 0.5257], ["H", "2i", 0.2526, -0.0228, 0.1737], ["H", "2i", 0.272, 0.3471, 0.9955], ["H", "2i", 0.2695, 0.7547, 0.887], ["H", "2i", 0.2596, 0.5805, 0.6935], ["H", "2i", 0.3178, 0.129, 0.7121], ["H", "2i", 0.3289, 0.1337, 0.5174], ["H", "2i", 0.4148, 0.1646, 0.0601], ["H", "2i", 0.4405, 0.9432, 0.78], ["H", "2i", 0.4103, 0.7613, 0.5696], ["H", "2i", 0.4193, 0.4241, 0.7759], ["Zn", "2i", 0.2602, 0.6504, 0.23], ["C", "2i", 0.0266, 0.0557, 0.1659], ["C", "2i", 0.0207, 0.3049, 0.4566], ["C", "2i", 0.048, 0.8386, 0.8744], ["C", "2i", 0.0731, 0.0493, 0.7742], ["C", "2i", 0.0997, 0.2073, 0.5033], ["C", "2i", 0.1063, 0.4019, 0.3901], ["C", "2i", 0.1959, 0.0582, 0.1426], ["C", "2i", 0.2083, 0.2627, 0.0432], ["C", "2i", 0.2166, 0.8368, 0.8547], ["C", "2i", 0.2387, 0.0479, 0.7564], ["C", "2i", 0.2652, 0.2083, 0.4833], ["C", "2i", 0.2757, 0.4042, 0.3673], ["C", "2i", 0.2861, 0.161, 0.0815], ["C", "2i", 0.3097, 0.9413, 0.7963], ["C", "2i", 0.357, 0.3067, 0.4153], ["C", "2i", 0.3907, 0.59, 0.674], ["C", "2i", 0.4726, 0.6877, 0.6069], ["C", "2i", 0.4797, 0.4993, 0.72], ["Cl", "2i", 0.0303, 0.4266, 0.8348], ["Cl", "2i", 0.3328, 0.8636, 0.3679], ["Cl", "2i", 0.3948, 0.6742, 0.0695]], "relaxed_in": "r²SCAN+rVV10", "before_relaxation": {"source": "a measured one from the Crystallography Open Database", "space_group": "P-1", "cell": {"a": 8.236, "b": 9.539, "c": 11.951, "alpha": 98.5, "beta": 94.67, "gamma": 106.1}, "sites": [["N", "2i", 0.046, 0.2603, 0.0618], ["N", "2i", 0.3564, 0.4998, 0.299], ["H", "2i", 0.0007, 0.322, 0.0359], ["H", "2i", 0.0205, 0.1079, 0.7469], ["H", "2i", 0.0489, 0.1445, 0.5447], ["H", "2i", 0.056, 0.4638, 0.3592], ["H", "2i", 0.0805, 0.6948, 0.529], ["H", "2i", 0.2476, 0.0034, 0.171], ["H", "2i", 0.2596, 0.3323, 0.9981], ["H", "2i", 0.2609, 0.769, 0.8816], ["H", "2i", 0.2885, 0.5822, 0.6897], ["H", "2i", 0.2904, 0.11, 0.7177], ["H", "2i", 0.3187, 0.1494, 0.5111], ["H", "2i", 0.3892, 0.1699, 0.066], ["H", "2i", 0.4116, 0.942, 0.7861], ["H", "2i", 0.4212, 0.7443, 0.5799], ["H", "2i", 0.4305, 0.4327, 0.7648], ["Zn", "2i", 0.2594, 0.6535, 0.2299], ["C", "2i", 0.0292, 0.0632, 0.1653], ["C", "2i", 0.0286, 0.3062, 0.4555], ["C", "2i", 0.0479, 0.8367, 0.877], ["C", "2i", 0.0675, 0.0399, 0.7748], ["C", "2i", 0.1068, 0.2099, 0.5008], ["C", "2i", 0.1098, 0.4012, 0.3892], ["C", "2i", 0.1949, 0.0681, 0.1432], ["C", "2i", 0.2021, 0.2643, 0.0404], ["C", "2i", 0.2124, 0.8377, 0.8562], ["C", "2i", 0.228, 0.0411, 0.7573], ["C", "2i", 0.267, 0.2127, 0.4802], ["C", "2i", 0.2747, 0.4041, 0.3664], ["C", "2i", 0.2795, 0.1675, 0.081], ["C", "2i", 0.3009, 0.9396, 0.7984], ["C", "2i", 0.3562, 0.3091, 0.4134], ["C", "2i", 0.3991, 0.5879, 0.6748], ["C", "2i", 0.4775, 0.6833, 0.6097], ["C", "2i", 0.4858, 0.4977, 0.7197], ["Cl", "2i", 0.0243, 0.4249, 0.8326], ["Cl", "2i", 0.3299, 0.8575, 0.3636], ["Cl", "2i", 0.3906, 0.6793, 0.0729]]}}, "measured": ["Measured at an unlisted temperature: a = 8.236 Å, b = 9.539 Å, c = 11.951 Å, α = 98.50°, β = 94.67° and γ = 106.10° (Wang et al., Acta Crystallographica E, 2001; COD 2200725). The relaxed volume is 6.7% smaller. In the measured cell, the relaxed fractional coordinates put every atom but H within 0.10 Å of its measured place, and every H within 0.27 Å. A measured place of H is often rough, above all where it was found with X-rays, which hardly see H and put it too near the atom that it is bonded to."], "notes_on_the_results": {"notes": ["DFT reaches this structure both by itself and after a learned potential has taken the relaxation's first steps. No distortion of lower symmetry was looked for, except any that an order of spins or orbitals brings, so the crystal may be unstable against one.", "Its volume ends 7% smaller than in the measured structure from which it began. The calculation leaves out thermal and zero-point expansion.", "The strongest bonds, judged by their lengths, form separate ZnC₉NH₇Cl₃ and C₉H₈N groups, and the shortest contact between those is H–H at 2.23 Å. Between atoms other than H it is N–Cl at 3.22 Å.", "No moments survive from a start with parallel spins.", "The band gap is direct, at Γ. The conduction bands are as low at the zone-boundary point k = (0, 0, 0.5), to within 0.01 eV. Here k is in the reciprocal axes of the conventional cell."]}, "run_times": {"relaxation_and_ground_state": ["The learned potential PET-MAD, first guess at the structure, which DFT may not use (78 atoms): 69 s on 4 vCPUs (AMD EPYC).", "r²SCAN+rVV10 single point, 2 runs (78 atoms, 12 k-points, spin-polarised): 19 to 22 s each on 16 vCPUs (Intel Xeon).", "r²SCAN+rVV10 relaxation, 4 runs (78 atoms): from 25 s (18 k-points, 2 steps) to 69 s (12 k-points, 12 steps) on 16 vCPUs (Intel Xeon), summing to 3.2 min.", "r²SCAN+rVV10 single point with band energies, 2 runs (78 atoms, 18 k-points): 13 s (bands at 29 k-points) and 72 s (bands at 95 k-points) on 16 vCPUs.", "Together these used 90 vCPU-minutes."]}}